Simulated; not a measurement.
{"formula": "VS2", "space_group": "C2/m", "property": "one free layer's structure and bands, and the energy to peel it off the crystal", "method": {"name": "r²SCAN+rVV10", "program": "dft", "known_error": "Layers with moments or a Hubbard U are all but untested against measurement, and in our tests of r²SCAN+rVV10 on others its exfoliation energies lay within the wide scatter of measurements for three crystals and 35% under the one measurement for a fourth, and of gapless layers only graphene has been compared, whose work function it put 0.3 eV too low."}, "notes": ["The layer's values leave out spin–orbit coupling.", "The free layer keeps the order of spins that it has within the crystal, and no other was tried.", "r²SCAN can give a metal moments that the real one lacks, so the layer's may be false, and so may the bands that it has with them.", "The shortest contact between the crystal's layers is S–S.", "The layer was relaxed with about 14 Å of vacuum between its images, keeping its symmetry, and wasn't tested for distortions or unstable vibrations. Its cell is converged to about 0.3% by its stress, with any steps made between relaxations in fixed cells.", "The space group and the ground state are the bulk crystal's, as are the sizes of the errors in the later notes, though their warnings about the method hold for the layer too.", "The remaining notes are on the crystal's structure and ground state.", "r²SCAN+rVV10 can give a metal moments that are too large, or that the real one lacks, and can choose the wrong order."], "caution": "Some of these results are doubtful; see the notes after them.", "values": {"exfoliation_energy_meV_per_Å2": 21.5, "exfoliation_energy_meV_per_atom": 65, "exfoliation_energy_from_a_better_stacking_meV_per_Å2": 23.8, "layer_band_gap_eV": 0.0, "layer_work_function_eV": 5.72, "layer_magnetic_order": "ferromagnetic", "layer_net_moment_μB_per_formula_unit": 1.0, "layer_thickness_between_outermost_nuclei_Å": 2.89, "layer_strain_when_freed_percent": 0.0, "layer_spacing_in_the_crystal_Å": 5.94, "shortest_contact_between_layers_Å": 3.58}, "structure": {"free_layer": {"layer_group_in_its_standard_setting": "p2_1/m11", "cell": {"a": 3.243, "b": 5.632, "gamma": 90.0}, "columns": ["element", "x", "y", "height_Å", "moment_within_its_sphere_μB"], "atoms": [["V", 0.25, 0.256, -0.002, 1.04], ["V", 0.75, 0.744, 0.002, 1.04], ["S", 0.25, 0.5831, -1.447, -0.1], ["S", 0.75, 0.0833, -1.409, -0.1], ["S", 0.25, 0.9167, 1.409, -0.1], ["S", 0.75, 0.4169, 1.447, -0.1]], "relaxed_in": "r²SCAN+rVV10"}, "bulk_crystal": {"cell": {"a": 12.029, "b": 3.243, "c": 5.632, "beta": 99}, "sites": [["V", "4i", 0.2498, 0, 0.2434], ["S", "4i", 0.1282, 0, 0.8761], ["S", "4i", 0.3685, 0, 0.6226]], "relaxed_in": "r²SCAN+rVV10", "starting_structure": "a calculated one from the Materials Project"}}, "ground_state": {"method": "r²SCAN+rVV10", "program": "dft", "energy_above_hull_meV_per_atom": 34, "magnetic_order": "ferromagnetic", "kind_of_order_is_decided_in_this_method": false}, "notes_on_the_results": {"notes": ["By an estimate from runs of rigid layers, the crystal would gain 2.3 meV/Å² by sliding its layers to another stacking.", "The layer's bands touch or nearly do, so in this method any gap is under 0.05 eV.", "The remaining notes are on the crystal's structure and ground state.", "The crystal's relaxation began in space group R-3m with 3 atoms in the primitive cell, and didn't keep that symmetry.", "Another structure of this formula, one from the Materials Project in space group P6_3/mmc, lies 20 meV per atom below the crystal.", "The ground state's bands, in r²SCAN+rVV10, touch or overlap only slightly, and that functional can close a real gap."]}, "run_times": {"this_property": ["r²SCAN+rVV10 single point, 11 runs (spin-polarised): from 9 s (6 atoms, 170 k-points, cell with vacuum) to 2.6 min (12 atoms, 935 k-points) on 16 vCPUs (Intel Xeon), summing to 12 min.", "r²SCAN+rVV10 relaxation in a fixed cell, 3 runs (12 atoms, 85 k-points, spin-polarised, cell with vacuum): from 22 s (3 steps) to 56 s (4 steps) on 16 vCPUs (Intel Xeon), summing to 1.8 min.", "r²SCAN+rVV10 single point with band energies, 3 runs (6 atoms, 170 k-points, spin-polarised, cell with vacuum): from 16 s (bands at 21 k-points) to 19 s (bands at 46 k-points) on 16 vCPUs (Intel Xeon), summing to 53 s.", "Together these used 4.0 vCPU-hours."]}}